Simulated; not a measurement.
{"property": "segregation of a dopant, solute or vacancy to a planar fault", "host": "Al", "host_structure": "fcc", "fault": "intrinsic stacking fault on (1 1 1)", "guest": "Cd on a site of Al", "series": ["Guests on sites of Al at the intrinsic stacking fault on (1 1 1) in fcc Al"], "definition": "A segregation energy is that of the cell with the guest at a site, less that with it at the reference, 12.7 Å from the fault's middle. A negative one means that the fault binds the guest.", "method": "r²SCAN in VASP 6.6.1, with plane waves and PAW, in a fixed periodic cell of 132 sites, in which the faults lie 25 Å apart and the guest 9.8 Å from its images. The learned potential PET-MAD, which knows no charge, relaxed 15 starts, with the guest or its neighbours pushed off each site. r²SCAN relaxed every atom, from each ideal site, with no shake to break a start's symmetry. It took the PAW files Al and Cd, and our own optimiser moved the atoms. Any Bader charges are critic2's, on VASP's grid, and any moments are within the PAW spheres. The plane waves had a cutoff of 350 eV, with Gaussian smearing of 0.2 eV, and energies are taken to zero width. It was relaxed on 4×4×1 k-points, and its energy is on 10×10×3. Each final structure was run with and without spin, on the coarser mesh, and the lower state kept. PBEsol and RPBE repeated the main sites as single points on r²SCAN's structures, at 350 and 350 eV. The structures were scaled by 1.007 for PBEsol and 1.018 for RPBE, which brings the pure host to that functional's own volume. There is no spin–orbit coupling, and no vibration or temperature. Neighbours are listed out to 3.44 Å, or to 1.22 times the nearest one's distance if that is more. The clean fault's and the perfect crystal's values are from smaller cells, with their own meshes and cutoffs.", "known_errors": "No segregation energy has been checked directly. The changes that they imply in an intrinsic fault's energy missed their check against four measured alloys of Cu and Ag, with 5 to 10% of solute: all fell, as measured, but the median error was 75% (8 mJ/m²), and the three of Cu fell too far. Wider or longer cells, or denser k-meshes, moved the energies of ten substitutional solutes in nonmagnetic elemental metals by 0.005 eV (5%) on average, and at most by 0.02. Larger cells weren't tried in compounds. A search with three times the starts and no symmetry changed one of 13 cases drawn at random, none of them an interstitial, by over 0.01 eV. That was Ni in TiN, by 0.06, which can leave its site in several directions. A metal's expansion is an estimate, corrected by the finer mesh's stress and a guessed stiffness, and can differ by 0.05 Å from its relaxed structure's. Any checks and tests that are quoted were made in another program, our DFT code, on like cells. On six nonmagnetic solutes in metals, the two programs' segregation energies differed on average by 0.005 eV (6%) in r²SCAN, and 0.006 (9%) in PBEsol and RPBE.", "segregation_energy_on_the_site_nearest_the_fault's_middle_eV": {"r2SCAN": -0.018, "PBEsol": -0.02, "RPBE": -0.028}, "agreement": "The methods agree on the sign. They span 0.01, or 45% of their mean size.", "sites": [{"height_ang": -1.17, "segregation_energy_eV": {"r2SCAN": -0.018, "PBEsol": -0.02, "RPBE": -0.028}, "r2SCAN": {"without_the_guest": {"stacking": "hexagonal", "neighbours_ang": "6 Al at 2.821, 3 Al at 2.832, 3 Al at 2.846"}, "neighbours_ang": "6 Al at 2.868, 3 Al at 2.874, 3 Al at 2.908", "move_off_the_site_ang": 0.02, "bader_charge_e": -0.7, "segregation_on_the_coarser_mesh_eV": 0.012}}, {"height_ang": -3.48, "segregation_energy_eV": {"r2SCAN": 0.028, "PBEsol": 0.018, "RPBE": 0.012}, "r2SCAN": {"without_the_guest": {"stacking": "cubic", "neighbours_ang": "3 Al at 2.816, 6 Al at 2.821, 3 Al at 2.832"}, "neighbours_ang": "9 Al at 2.865, 3 Al at 2.896", "move_off_the_site_ang": 0.01, "bader_charge_e": -0.7, "segregation_on_the_coarser_mesh_eV": 0.044}}, {"height_ang": -5.78, "segregation_energy_eV": {"r2SCAN": -0.003}, "r2SCAN": {"without_the_guest": {"stacking": "cubic", "neighbours_ang": "3 Al at 2.816, 9 Al at 2.821"}, "neighbours_ang": "6 Al at 2.864, 6 Al at 2.876", "move_off_the_site_ang": 0.0, "bader_charge_e": -0.8, "segregation_on_the_coarser_mesh_eV": -0.011}}, {"height_ang": -10.39, "segregation_energy_eV": {"r2SCAN": -0.002}, "r2SCAN": {"without_the_guest": {"stacking": "cubic", "neighbours_ang": "12 Al at 2.822"}, "neighbours_ang": "6 Al at 2.865, 6 Al at 2.878", "move_off_the_site_ang": 0.0, "bader_charge_e": -0.8, "segregation_on_the_coarser_mesh_eV": -0.001}}, {"height_ang": -12.69, "role": "the reference", "stands_at_eV": 0.0, "r2SCAN": {"without_the_guest": {"stacking": "cubic", "neighbours_ang": "12 Al at 2.822"}, "neighbours_ang": "6 Al at 2.864, 6 Al at 2.879", "move_off_the_site_ang": 0.0, "bader_charge_e": -0.8}}], "change_in_the_fault's_energy_for_each_percent_of_those_sites_mJ_per_m2": {"about": "It's an estimate for dilute guests spread at random, with no segregation. One part sums the energies on the 6 atomic planes of Al nearest the fault, and is uncertain by about 0.7, from the reference alone. The other is from the clean fault's energies in our DFT code under biaxial strains of ±2%, as each per cent changes the lattice by +0.147%, taken as alike along all axes.", "r2SCAN": 0.2, "its_parts": {"from_the_sites": 0.3, "from_the_lattice": 0.0}}, "relaxation_volume_at_the_reference_from_the_cell's_pressure_r2SCAN_ang3": 7.0, "clean_fault_r2SCAN": {"energy_mJ_per_m2": 161, "expansion_along_the_normal_ang": 0.05, "volume_for_each_site_ang3": 15.9}, "perfect_crystal_r2SCAN": {"space_group": "Fm-3m (225)", "unstrained_cell_to_which_the_indices_refer": {"a_ang": 3.989, "b_ang": 3.989, "c_ang": 3.989, "alpha": 90.0, "beta": 90.0, "gamma": 90.0}, "bulk_modulus_at_fixed_shape_and_sites_GPa": 93}, "structures_r2SCAN": {"about": "The atoms are those nearest the guest, in Å from it, with z along the fault's normal.", "cell_ang": [[8.462, -4.885, 0.0], [0.0, 9.771, 0.0], [0.0, 0.0, 25.387]], "at_a_height_of_-1.17_ang": ["Cd 0.000 0.000 0.000", "Al 1.440 2.481 0.019", "Al 2.868 0.006 0.019", "Al -1.429 -2.487 0.019", "Al 1.429 -2.487 0.019", "Al -2.868 0.006 0.019", "Al -1.440 2.481 0.019", "Al 1.436 0.829 -2.348", "Al 0.000 -1.658 -2.348", "Al -1.436 0.829 -2.348", "Al 1.432 0.827 2.392", "Al 0.000 -1.654 2.392", "Al -1.432 0.827 2.392", "Al -2.815 -1.625 -2.298", "Al 2.815 -1.625 -2.298", "Al 0.000 3.250 -2.298", "Al -2.813 -1.624 2.350", "Al 2.813 -1.624 2.350", "Al 0.000 3.249 2.350", "Al 0.000 0.000 4.672", "Al -4.226 -2.440 0.020", "Al 0.000 4.880 0.020", "Al 4.226 -2.440 0.020", "Al 1.409 -4.079 -2.304", "Al -2.828 3.260 -2.304", "Al -1.413 -0.816 -4.613", "Al 0.000 1.632 -4.613", "Al 1.413 -0.816 -4.613", "Al 1.410 -4.079 2.355", "Al -2.828 3.261 2.355"], "at_the_reference": ["Cd 0.000 0.000 0.000", "Al 1.432 2.481 0.000", "Al 2.864 0.000 0.000", "Al -1.432 -2.481 0.000", "Al 1.432 -2.481 0.000", "Al -2.864 0.000 0.000", "Al -1.432 2.481 0.000", "Al 1.434 0.828 -2.354", "Al -1.434 -0.828 2.354", "Al 1.434 -0.828 2.354", "Al 0.000 -1.656 -2.354", "Al 0.000 1.656 2.354", "Al -1.434 0.828 -2.354", "Al 2.819 1.627 2.311", "Al -2.819 -1.627 -2.311", "Al 0.000 -3.255 2.311", "Al 2.819 -1.627 -2.311", "Al -2.819 1.627 2.311", "Al 0.000 3.255 -2.311", "Al -4.231 -2.443 0.000", "Al 0.000 -4.885 0.000", "Al -4.231 2.443 0.000", "Al 2.826 -3.260 2.315", "Al 1.410 -4.078 -2.315", "Al -1.410 4.078 2.315", "Al -2.826 3.260 -2.315", "Al 1.413 0.816 4.626", "Al -1.413 -0.816 -4.626", "Al 0.000 -1.631 4.626", "Al 1.413 -0.816 -4.626"]}, "run_times": ["r²SCAN relaxation of the perfect crystal, in VASP (1 atoms): 258 s on 16 vCPUs (AMD EPYC).", "r²SCAN relaxation of a fault, with single points of it and of the perfect crystal, in VASP (11 atoms): 968 s on 32 vCPUs (AMD EPYC).", "a search of a guest's sites and forms on the learned potential PET-MAD (132 atoms): 64 s on 16 vCPUs (AMD EPYC).", "r²SCAN runs of the wide cell without a guest, in VASP, 2 runs (132 atoms): 2,345 to 4,060 s each on 32 vCPUs (AMD EPYC).", "r²SCAN relaxation and single point of a guest at one site, in VASP, 5 runs (132 atoms): 4,098 to 6,795 s each on 32 vCPUs (AMD EPYC, Intel Xeon).", "PBEsol search for the perfect crystal's volume, in VASP (1 atoms): 50 s on 16 vCPUs (AMD EPYC).", "PBEsol single points on r²SCAN's structures, in VASP, 3 runs (132 atoms): 1,618 to 2,582 s each on 32 vCPUs (AMD EPYC).", "RPBE search for the perfect crystal's volume, in VASP (1 atoms): 55 s on 16 vCPUs (AMD EPYC).", "RPBE single points on r²SCAN's structures, in VASP, 3 runs (132 atoms): 1,888 to 2,595 s each on 32 vCPUs (AMD EPYC)."]}